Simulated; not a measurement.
{"material": "amorphous Zr₄₈Ta₂₉Al₁₈Si₅ oxide", "nominal_atomic_percent": {"Al": 5.89, "O": 67.27, "Si": 1.64, "Ta": 9.49, "Zr": 15.71}, "how_its_cells_were_made": "The learned potential PET-MAD-S 1.6 cooled 6 melts of about 102 atoms (starting temperature 4100 to 4500 K) at 90 to 99 K/ps, with its pressure corrected to DFT's, to 45% of their starting temperature, and then to 300 K in a few ps. VASP, in r²SCAN+rVV10 without spin, then relaxed each glass's atoms and volume at 0 K. Springs kept the hot anions from pairing. So fast a quench leaves more disorder than a real glass has, and the composition may really crystallise or unmix.", "cell": "Number 5 of 6. One cell's values scatter about the glass's.", "atoms_in_the_cell": {"Al": 6, "O": 68, "Si": 1, "Ta": 10, "Zr": 16}, "structure": {"method": "A learned potential's quench, last relaxed in r²SCAN+rVV10 by our DFT code.", "cubic_cell_side_angstrom": 10.664, "positions_angstrom": {"Al": [[8.7, 2.97, 9.02], [7.61, 0.88, 3.07], [0.21, 1.15, 2.99], [9.91, 2.57, 6.04], [2.23, 2.51, 7.15], [0.22, 4.42, 8.28]], "O": [[0.07, 1.78, 1.28], [3.35, 8.32, 9.59], [6.03, 7.63, 8.07], [4.78, 0.05, 10.46], [8.49, 6.53, 6.57], [8.12, 7.41, 9.46], [0.99, 5.07, 9.73], [6.23, 4.34, 7.45], [1.3, 5.69, 4.7], [9.12, 4.68, 8.47], [8.06, 8.23, 2.38], [10.55, 2.27, 4.37], [3.09, 4.08, 7.62], [6.98, 3.95, 4.6], [6.87, 4.9, 2.15], [7.25, 2.02, 9.61], [3.97, 1.55, 1.93], [4.55, 10.12, 7.95], [5.29, 7.43, 2.62], [10.49, 2.87, 9.47], [8.5, 2.57, 7.17], [4.82, 2.1, 8.47], [0.39, 7.75, 9.51], [3.47, 8.9, 1.72], [4.89, 3.33, 0.33], [2.07, 2.94, 0.24], [10.14, 0.31, 9.51], [8.31, 9.13, 4.69], [2.03, 10.57, 0.13], [10.05, 0.71, 6.18], [3.5, 6.84, 4.44], [0.43, 8.43, 5.17], [5.81, 8.9, 5.31], [4.21, 3.51, 3.37], [0.91, 5.84, 7.3], [0.99, 10.32, 3.64], [1.85, 2.37, 3.01], [4.86, 1.95, 5.59], [9.86, 4.05, 2.67], [4.62, 4.93, 5.5], [4.08, 5.32, 1.76], [1.69, 9.52, 8.01], [8.67, 3.63, 0.2], [6.29, 10.27, 2.65], [0.56, 3.12, 7.11], [6.75, 0.62, 7.23], [9.52, 9.18, 7.37], [3.76, 10.41, 3.62], [9.25, 0.26, 2.87], [2.18, 6.85, 0.5], [10.01, 8.96, 0.89], [2.88, 9.17, 5.67], [6.57, 4.86, 9.87], [3.92, 5.78, 9.7], [5.83, 8.04, 0.08], [1.61, 4.59, 2.16], [2.31, 3.54, 5.26], [7.6, 1.24, 4.81], [6.85, 6.48, 4.31], [9.52, 6.74, 3.92], [2.23, 1.12, 5.98], [7.06, 2.12, 1.95], [9.94, 5.96, 0.99], [0.95, 7.86, 2.62], [3.32, 6.83, 7.19], [9.81, 4.41, 5.22], [7.28, 9.77, 9.36], [2.17, 1.39, 8.66]], "Si": [[6.7, 8.23, 9.44]], "Ta": [[0.81, 3.96, 3.87], [6.87, 3.61, 0.8], [2.89, 5.41, 5.89], [3.29, 3.48, 1.64], [6.71, 8.24, 3.63], [0.4, 7.37, 0.82], [0.87, 1.35, 10.24], [4.58, 10.48, 1.81], [5.99, 0.76, 8.95], [3.01, 10.12, 9.2]], "Zr": [[7.52, 5.83, 8.1], [0.03, 4.05, 0.71], [10.28, 6.63, 5.79], [6.58, 2.72, 6.08], [5.14, 5.44, 3.61], [9.83, 8.91, 3.21], [3.41, 1.71, 4.34], [4.2, 7.11, 0.74], [1.0, 10.1, 6.22], [8.28, 10.43, 6.2], [2.52, 8.68, 3.72], [4.52, 8.5, 6.68], [4.8, 4.11, 8.97], [9.51, 9.09, 9.36], [8.4, 5.07, 3.72], [2.15, 6.6, 8.97]]}}, "density": {"method": "The volume that VASP's r²SCAN+rVV10 gave after the learned potential's quench.", "known_error": "It was 4% from the measured density (root mean square) in 45 oxide glasses and dense films.", "g_per_cm3": 6.23}, "thermal_conductivity": {"method": "Calculated by the harmonic theory of Allen and Feldman, in r²SCAN+rVV10 without spin, by our plane-wave PAW DFT code. That relaxed the cell's atoms again at its volume, to 0.003 eV/Å, and found its force constants by perturbation theory, at 500 eV and Γ. They were interpolated to 4×4×4 wavevectors, with the long-ranged forces of the Born charges. A mode's diffusivity sums its couplings to the others by the heat flux, and we gave that sum's delta function a Gaussian's standard deviation of 1.2 meV, which is four spacings of the lower half of the modes. The modes have Bose–Einstein statistics, and the structure is frozen at every temperature. Anharmonicity, the long free paths of sound waves, any electrons' heat and a film's interfaces are left out.", "known_error": "It usually reads low, and it failed its check on films. For about 55 bulk oxide glasses at room temperature, it gave a median 0.8 of the measured value, and 0.65 to 1.1 for eight in ten. About a quarter of those were measured as diffusivities, which we multiplied by our own heat capacities. For 19 oxide and nitride films the median was 0.8 too, but that range was 0.5 to 1.6, and it predicted the changes between one laboratory's films no better than assuming none. In–Zn and In–Ga–Zn oxides read 0.45 to 0.75, and no oxide of Hf or Zr could be checked. Other temperatures are nearly unchecked, and the cold values can be much lower still, as Si₃N₄'s was at 100 K.", "at_300_k_w_per_m_k": 0.947, "along_x_y_and_z_at_300_k_w_per_m_k": [1.01, 0.903, 0.932], "by_temperature_w_per_m_k": {"100 K": 0.451, "150 K": 0.64, "200 K": 0.777, "250 K": 0.876, "300 K": 0.947, "400 K": 1.04, "500 K": 1.09, "600 K": 1.12}}, "dielectric_response": {"method": "Perturbation theory in r²SCAN+rVV10 by our DFT code, on a shifted 2×2×2 mesh, with the ions' part from the harmonic modes at Γ. One soft mode can dominate that part in a cell.", "known_error": "These weren't themselves checked against measurements. In 356 oxide cells both constants were a median 2% above those of a method in VASP, whose static constant erred by about 25% against measured oxides. That one was 1.6 to 1.8 times too high for five of nine films with much La or Zr, and only 0.4 to 0.6 of the four highest measured constants, those of Nb₂O₅, SrTa₂O₆, LaLuO₃ and a bismuth borate.", "electronic_dielectric_constant": 4.43, "static_dielectric_constant": 24.0, "mean_born_charges_e": {"Al": 3.21, "O": -2.45, "Si": 3.43, "Ta": 5.9, "Zr": 5.33}}, "run_times": ["r²SCAN+rVV10 relaxation, perturbation theory with a field and Allen–Feldman sums in our DFT code (101 atoms): 545 s on 16 vCPUs (AMD EPYC)."]}